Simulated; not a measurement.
{"formula": "NiCuZnGa", "space_group": "P4mm", "property": "optical response and colour of a metal", "method": {"name": "r²SCAN", "program": "dft", "known_error": "In our tests on 21 metals, its reflectance near 633 nm missed the measured one by 4 percentage points in the median, but by 19 to 28 in copper, TiN and AuAl₂, and in an earlier test by 38 in VN."}, "notes": ["The spectrum is that of independent particles, without local fields or spin–orbit coupling. The free electrons' damping isn't calculated, but taken as 0.1 eV. The transitions between bands are smeared by 0.1 eV, and their lifetimes, which would smooth peaks and dips, are left out.", "A reflectance is a flat surface's at normal incidence, and the colour is that of its mirror reflection in daylight. They and ε are means over polarisations. The film is free-standing and has that mean ε, and the sunlight is AM1.5G. The sphere is far smaller than the wavelength, and a value for a range is a mean over photon energy. The dip is the lowest clear local minimum from 390 to 750 nm, and its place is only rough.", "r²SCAN puts the filled d bands of Cu too high, so any transitions from them begin too low, in a true metal by some tenths of an eV.", "The lowest plasmon is taken as the first energy at which ε₁ rises through zero with an ε₂ under 2, or under 5 if that zero is sharp. The strongest peak of energy loss can lie far higher. Over 8 eV ε₁ often grazes zero, so the plasmon can be many eV wide, and another zero could have counted. Its energy hasn't been tested against measurement."], "values": {"unscreened_plasma_energy_of_free_electrons_eV": 7.6, "polarisation_of_plasmon_and_onset": "none, as they are those of the mean ε", "lowest_plasmon_eV": 14.58, "interband_onset_eV": null, "reflectance_percent": {"450 nm": 44, "550 nm": 43, "633 nm": 56, "650 nm": 60}, "permittivity_at_633_nm": {"ε1": -5.1, "ε2": 8.6}, "dip_in_reflectance": {"wavelength_nm": 540, "reflectance_percent": 42}, "interband_ε2": {"0.5 eV": 34, "0.75 eV": 35, "1 eV": 13, "1.25 eV": 6.4, "1.5 eV": 5.9, "2 eV": 7.9, "3 eV": 12, "5 eV": 9.7}, "plasmonic_quality_−ε1/ε2_at_633_nm": 0.59, "colour_CIELAB": {"L*": 73, "a*": 7, "b*": 1, "C*": 7}, "sunlight_absorbed_by_an_opaque_piece_percent": 31, "daylight_through_a_10_nm_film_percent": 42, "width_of_hyperbolic_range_eV": 0.0, "absorption_of_a_small_sphere_in_water_um2_per_um3": {"400 to 700 nm": 23, "700 to 1350 nm": 4.2}, "mean_interband_ε2_from_800_to_2500_nm": 18}, "structure": {"cell": {"a": 2.906, "c": 5.802}, "sites": [["Ni", "1a", 0, 0, 0], ["Cu", "1a", 0, 0, 0.4932], ["Zn", "1b", 0.5, 0.5, 0.7506], ["Ga", "1b", 0.5, 0.5, 0.2296]], "relaxed_in": "r²SCAN", "starting_structure": "a calculated one from the Alexandria database"}, "ground_state": {"method": "r²SCAN", "program": "dft", "energy_above_hull_meV_per_atom": 69, "magnetic_order": "none"}, "notes_on_the_results": {"notes": ["The mean ε₁ first rises through zero at 2.28 eV, but with an ε₂ of 9.6 that is too damped to count as a plasmon. The lowest zero that is sharp, or has little loss, is the plasmon at 14.58 eV.", "Up to 8 eV, the mean ε₂ of the transitions between bands has a local peak of 13 at 3.2 eV. It is already over 1 at 0.3 eV, the lowest energy that is looked at, so no onset is given. A clear window, in which it stays under 1 just above the plasmon, is looked for only where the plasmon lies under 5 eV.", "At 633 nm, depending on the polarisation, it reflects 58% across c and 52% along c, a contrast of 6 points.", "Between 0.5 and 5 eV, a small sphere of it in water absorbs with its most prominent peak at 1.96 eV, where its cross-section for each volume is 27 μm² per μm³ and ε is −3.4 + 4.8i for the polarisation that absorbs most. By 5 eV that cross-section has risen further, to 53. The sphere's plasmon needs ε₁ near −3.5 and a small ε₂.", "From 2.10 eV to 2.85 eV, ε₁ is negative for one polarisation and positive for another, and that is the widest of several such stretches. But to count as hyperbolic it has to be larger in size than ε₂ in both, and no such range is 0.05 eV wide. Within that stretch it comes nearest at 2.19 eV, where ε is −3.1 + 9.7i across c and 2.2 + 7.1i along c."]}, "run_times": {"this_property": ["r²SCAN single point with independent-particle optics (4 atoms, 1,210 k-points, 605-point k-mesh for the optics, 54 bands, k·p interpolation between the k-points): 55 s on 4 vCPUs (Intel Xeon)."]}}